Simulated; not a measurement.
{"formula": "Ba4ZrRu3O12", "space_group": "R-3m", "property": "electric field gradients and quadrupole couplings", "method": {"name": "r²SCAN", "program": "dft", "known_error": "In our tests on 74 crystals, none a known magnet or with a U, 83 quadrupole couplings lay typically 10% from the measured ones, but small ones can be far off, and in four salts with nearly degenerate d orbitals Fe's Mössbauer splittings were mostly 1.6 to 3 times too large."}, "notes": ["The gradients are for atoms at rest. Vzz is the tensor's principal value of largest size. A coupling is the size of eQVzz/h, for the isotope's tabulated quadrupole moment Q (Stone, IAEA, INDC(NDS)-0833, 2021). A site's number counts its element's sites in the structure's order.", "The gradients are those of the magnetic state, whose order, uneven filling of the orbitals or slight distortion can give a site a gradient or an asymmetry that the structure's symmetry forbids. Where it makes a site's atoms differ, the largest is given. An NQR line leaves out the hyperfine field of that order, which would split it.", "The remaining notes are on the crystal's structure and ground state.", "r²SCAN can choose the wrong magnetic order, or give one to a crystal that really has none."], "caution": "The crystal's structure or ground state is in some doubt; see the notes after the results.", "structure": {"cell": {"a": 5.809, "c": 28.89}, "sites": [["Ba", "6c", 0, 0, 0.129], ["Ba", "6c", 0, 0, 0.2865], ["Zr", "3a", 0, 0, 0], ["Ru", "3b", 0, 0, 0.5], ["Ru", "6c", 0, 0, 0.4127], ["O", "18h", 0.1553, 0.8447, 0.4556], ["O", "18h", 0.1633, 0.8367, 0.6256]], "relaxed_in": "r²SCAN", "starting_structure": "a calculated one from the Materials Project"}, "values": {"sites": {"Ba1": {"Vzz_1e21_V_per_m2": 4.64, "asymmetry": 0.02, "isotope": "137Ba", "quadrupole_coupling_size_MHz": 26.5, "highest_NQR_line_MHz": 13.2}, "Ba2": {"Vzz_1e21_V_per_m2": 0.91, "asymmetry": 0.14, "isotope": "137Ba", "quadrupole_coupling_size_MHz": 5.19, "highest_NQR_line_MHz": 2.6}, "Zr": {"Vzz_1e21_V_per_m2": 1.24, "asymmetry": 0.01, "isotope": "91Zr", "quadrupole_coupling_size_MHz": 5.26, "highest_NQR_line_MHz": 1.58}, "Ru1": {"Vzz_1e21_V_per_m2": 10.6, "asymmetry": 0.06, "isotope": "101Ru", "quadrupole_coupling_size_MHz": 118, "highest_NQR_line_MHz": 35.5}, "Ru2": {"Vzz_1e21_V_per_m2": -5.63, "asymmetry": 0.09, "isotope": "101Ru", "quadrupole_coupling_size_MHz": 62.6, "highest_NQR_line_MHz": 18.7}, "O1": {"Vzz_1e21_V_per_m2": -5.09, "asymmetry": 0.47, "Vzz_axis": "at right angles to c", "isotope": "17O", "quadrupole_coupling_size_MHz": 3.15, "highest_NQR_line_MHz": 0.909}, "O2": {"Vzz_1e21_V_per_m2": 5.28, "asymmetry": 0.22, "Vzz_axis": "along its bonds to Ru and Zr", "isotope": "17O", "quadrupole_coupling_size_MHz": 3.27, "highest_NQR_line_MHz": 0.97}}}, "ground_state": {"method": "r²SCAN", "program": "dft", "energy_above_hull_meV_per_atom": 0, "magnetic_order": "antiferromagnetic", "kind_of_order_is_decided_in_this_method": false}, "notes_on_the_results": {"notes": ["By Löwdin's projections, O1's p orbital along the axis of Vzz holds 1.71 electrons, and the two across it 1.59 each on average; O2's p orbital along the axis of Vzz holds 1.56 electrons, and the two across it 1.70 each on average. These counts move charge from anions to cations, so they compare only between sites with like neighbours, and to about 0.03 electron. So small an imbalance says little about the gradient.", "The remaining notes are on the crystal's structure and ground state.", "The magnetic order is undecided, since the states that were compared may fill their orbitals differently.", "Without a U, the gap in r²SCAN of a compound with moments on an open d shell can be several times too narrow.", "The ground state leaves out spin–orbit coupling, which is strong on Ru, and can change or remove the moments, and with them the order and any gap."]}, "run_times": {"this_property": ["r²SCAN single point with electric field gradients (40 atoms, 196 k-points, spin-polarised): 4.1 min on 16 vCPUs (AMD EPYC).", "r²SCAN single point (40 atoms, 196 k-points, spin-polarised): 3.3 min on 16 vCPUs (AMD EPYC).", "Together these used 2.0 vCPU-hours."]}}